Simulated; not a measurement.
{"what": "One Xe atom of 6.8 eV hits bare Pt(111), at 45° from the normal, as an ion from a plasma would", "aimed_at": "point 4 of an evenly scattered sequence, travelling at 72° from the x axis", "series": "Other records change one of the energy, the projectile, the angle, the aim and the surface.", "method": "Born–Oppenheimer dynamics on r²SCAN forces from plane-wave PAW DFT in VASP, at a cutoff of 400 eV, with the PAW files Pt and Xe_GW, the Γ point, Gaussian smearing of 0.2 eV and no dipole correction. Our script moved the atoms by velocity Verlet, with a varying time step. The slab was relaxed in r²SCAN, to forces of 0.02 eV/Å, and starts at rest, with no thermal or zero-point motion. The Xe arrives as a neutral atom with 6.8 eV far from the surface, and stands for an ion that has been neutralised on its way in. The atoms at the slab's back are on weak springs, with friction and a mass of at least 16 daltons, so that they take up the shock as a deep solid would. Atoms over 5.5 Å to the side of the first contact have a weaker friction, which takes up what would have spread sideways, unless the projectile has touched them or they're off their sites. Spin-polarised states are tried as atoms come loose, but only for H and for those with two or more unpaired electrons when free, and not always for fast ones, which can be taken out from 1 Å beyond a bond's length. If a trial's state is lower, and the atom or group that gains the moment is loose, that gets the difference back as motion, having been pulled back by too high a state. Otherwise the difference is lost. Whatever comes clear of the slab is taken out of the cell, and its energy is corrected for the rest of its way by calculating it and the slab apart. The run ends 60 fs after the last atom had 1 eV or was on its way out, or at a limit of time or steps. It goes on for up to 510 fs after the hardest collision while a halogen, or a projectile heavier than He, is driven in and most of the energy is potential, since it may then rebound. If a bond has changed, an atom other than H is over 2 Å from its place, or the slab has gained or lost an atom, it's then relaxed with its back held, which is a sudden quench.", "surface": "The slab was cut from the bulk crystal, with 5 atomic layers. The lowest 2 are held at the bulk's places. For this impact it was repeated sideways, to 2.33 times the area. The cell is Pt₁₄₀, over 187 Å², and 9.0 Å thick. Here only 28 atoms count as its back, and the rest are free.", "known_errors": "This is one trajectory, and no yield or mean. The first collision changes smoothly with the aim and the energy, but what leaves and what damage stays can change wholly with a shift of a few tenths of an Å, as a real surface's vibrations would bring. The surface is undamaged, where one under a plasma is soon disordered. The electrons stay in their ground state, so an ion's neutralisation energy and any heating of the electrons are left out. The usual cells' sizes and frictions were tested with the learned potential NEP89 and a ZBL repulsion, on 780 impacts of Ar at 25 to 75 eV on 13 surfaces, against cells of about 800 to 1,500 atoms, which for the amorphous ones were wider but no deeper. The projectile's fate was the same in 97%, and the energy that it kept differed by a mean 0.4% of the impact's. Where either cell lost an atom off its top, both lost as many in about 70%. The counts of broken bonds differed by 28% of their mean. In r²SCAN this method passed our check against measured scattering and trapping of noble gases on Pt and W, which doesn't test damage or sputtering. For Xe of 4 to 14 eV on Pt(111), the 89 of 96 trajectories that left at the measured angles lost a mean 47% of their energy, against 53% measured at 800 K (Rettner, Barker and Bethune, Phys. Rev. Lett. 67, 2183 (1991), read off a later replot). Their mean error was 11% of the loss, and 34% of its larger changes, of which 94% had the right sign. That met the mark that we had set beforehand. Of He atoms of 8, 15 and 25 eV on W(100), in a narrower cell of 64 atoms with the c(2×2) reconstruction, 0 of 32, 4 of 32, 9 of 32 weren't reflected, which a thin slab and a short run overstate, against 1%, 6%, 20% measured (van Gorkum and Kornelsen, Radiat. Eff. 52, 25 (1980)). That met the mark that we had set beforehand.", "depths": "Depths count down from the host's top, which is the highest atom of its own elements in the slab at rest, outside any loose molecule, and are negative above that. Bonds are judged by distance.", "first_atoms_near_the_line_of_flight_in_r²SCAN": [{"atom": "Pt", "depth_Å": 0.0, "off_the_line_by_Å": 1.34, "bonded_to": "9 Pt", "its_shortest_bond_Å": 2.77, "Bader_charge_e": -0.05}, {"atom": "Pt", "depth_Å": 0.0, "off_the_line_by_Å": 1.03, "bonded_to": "9 Pt", "its_shortest_bond_Å": 2.77, "Bader_charge_e": -0.05}, {"atom": "Pt", "depth_Å": 2.33, "off_the_line_by_Å": 0.47, "bonded_to": "12 Pt", "its_shortest_bond_Å": 2.77, "Bader_charge_e": 0.04}, {"atom": "Pt", "depth_Å": 2.33, "off_the_line_by_Å": 1.91, "bonded_to": "12 Pt", "its_shortest_bond_Å": 2.77, "Bader_charge_e": 0.04}], "outcome_in_r²SCAN": "The Xe is reflected, and keeps 3.48 eV (51.1% of its energy). Nothing else leaves within 412 fs. No bond is left broken or new.", "the_trajectory_in_r²SCAN": {"fs": 412, "steps": 81, "the_projectile's_greatest_depth_Å": -1.74, "its_closest_approaches_Å": {"Pt": 2.24}, "what_came_clear": [{"what": "Xe", "through": "the top", "clear_after_fs": 352, "kinetic_energy_far_away_eV": 3.48, "degrees_from_the_normal": 51, "turned_by_degrees": 85, "cost_of_the_rest_of_its_way_when_taken_out_eV": 0.04}], "greatest_kinetic_energy_of_one_of_the_slab's_atoms_eV": {"Pt": {"in_the_trajectory": 1.23, "from_a_head-on_collision_of_two_free_atoms": 6.54}}, "where_the_energy_is_at_the_end_eV": {"the_motion_of_all_that_left": 3.48, "the_motion_of_all_that_stayed": 1.32, "potential_energy": 0.93, "taken_up_by_friction": 1.05, "lost_by_the_total's_error": 0.02}, "some_steps": {"columns": ["fs", "the projectile's depth, Å", "its kinetic energy, eV", "its nearest atom, Å", "the slab's kinetic energy, eV", "the potential energy, eV"], "rows": [[1.3, -4.38, 6.86, "Pt 4.43", 0.0, -0.06], [24.0, -3.87, 6.9, "Pt 3.88", 0.0, -0.1], [44.4, -3.4, 6.93, "Pt 3.42", 0.0, -0.13], [64.8, -2.94, 6.84, "Pt 3.04", 0.0, -0.04], [85.5, -2.48, 6.38, "Pt 2.77", 0.01, 0.4], [107.4, -2.06, 5.32, "Pt 2.54", 0.1, 1.37], [133.1, -1.75, 2.96, "Pt 2.24", 0.92, 2.92], [193.1, -2.18, 3.29, "Pt 2.75", 1.32, 2.17], [250.3, -3.0, 3.65, "Pt 3.23", 0.78, 2.17], [278.4, -3.42, 3.62, "Pt 3.61", 0.85, 1.92], [335.1, -4.25, 3.54, "Pt 4.55", 1.48, 1.18], [376.2, null, null, null, 1.63, 0.85]]}}, "the_hardest_collision": {"about": "The step with the greatest force on the projectile, before anything had left. Its potential energy counts from the slab at rest and the projectile far away, and is a single point in each method on r²SCAN's structures. ", "fs": 133.1, "depth_Å": -1.75, "nearest_atom": "Pt", "distance_Å": 2.24, "r²SCAN_force_eV_per_Å": 9.2, "the_projectile's_kinetic_energy_eV": 2.96, "potential_energy_eV": {"r²SCAN": 2.97, "r²SCAN+rVV10": 2.58, "PBEsol": 2.28, "RPBE": 3.81}, "the_methods'_spread": "1.53 eV, which is 23% of the impact's energy"}, "starting_structure": {"about": "36 atoms at and beneath the first contact, relaxed in r²SCAN. All places are in Cartesian Å, with x and y from the aim, and z from the host's top. The line of flight crosses x = y = 0 at z = 2.00.", "cell": [[14.422, 2.776, 0.0], [-9.615, 11.102, 0.0], [0.0, 0.0, 23.0]], "atoms": ["Pt -0.76 -1.57 0.00", "Pt -0.76 1.20 0.00", "Pt 1.64 -2.96 0.00", "Pt -3.16 -0.18 0.00", "Pt -3.16 2.59 0.00", "Pt 1.64 -5.73 0.00", "Pt 4.05 1.21 0.00", "Pt -3.16 -5.73 0.00", "Pt 4.05 -4.35 0.00", "Pt 1.64 -0.18 0.00", "Pt -0.76 -4.35 0.00", "Pt -3.16 -2.96 0.00", "Pt 1.65 2.59 0.00", "Pt 4.05 -1.57 0.00", "Pt -0.76 3.98 0.00", "Pt -5.57 -1.57 0.00", "Pt -5.57 1.20 0.00", "Pt 0.85 -1.57 -2.33", "Pt -1.56 -0.18 -2.33", "Pt -1.56 -2.96 -2.33", "Pt 0.84 1.21 -2.33", "Pt 0.84 -4.34 -2.33", "Pt -3.96 -1.57 -2.33", "Pt 3.25 -0.18 -2.33", "Pt -1.56 2.60 -2.33", "Pt 3.25 -2.96 -2.33", "Pt -3.96 1.21 -2.33", "Pt -1.56 -5.73 -2.33", "Pt -3.96 -4.34 -2.33", "Pt 3.25 2.59 -2.33", "Pt 0.85 3.98 -2.33", "Pt 0.04 -0.18 -4.62", "Pt 0.04 -2.95 -4.62", "Pt -2.36 -1.56 -4.62", "Pt 2.45 -1.57 -4.62", "Pt -2.36 1.21 -4.62"]}, "run_times": ["r²SCAN relaxation in VASP (140 atoms): 4,048 s on 32 vCPUs (AMD EPYC).", "single points of a free atom or molecule in VASP, in several spin states (r²SCAN) (1 atoms): 139 s on 16 vCPUs (AMD EPYC).", "a leg of a r²SCAN trajectory in VASP, 2 runs (141 atoms): 6,982 to 12,222 s each on 32 vCPUs (AMD EPYC).", "single points in VASP (r²SCAN, r²SCAN+rVV10, PBEsol, RPBE), 2 runs (140 to 141 atoms): 1,139 to 1,262 s each on 32 vCPUs (AMD EPYC, Intel Xeon).", "single points of a free atom or molecule in VASP, in several spin states (r²SCAN, r²SCAN+rVV10, PBEsol, RPBE) (1 atoms): 111 s on 16 vCPUs (AMD EPYC).", "r²SCAN single point in VASP, with Bader's charges by critic2 (140 atoms): 1,088 s on 32 vCPUs (Intel Xeon)."]}